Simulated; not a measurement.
{"formula": "ScMg8Pt6", "space_group": "R-3", "property": "relaxed structure and formation energy", "method": {"name": "r²SCAN", "program": "our DFT code", "known_error": "On alloys and other crystals with few anions or none in our tests, it missed measured formation enthalpies by 0.05 eV per atom and volumes by 1.5% on average. Its competing phases and elements may have used any of our builds. Put on one zero, their energies agreed within 0.13 meV per atom in nine of ten, but about one magnetic run in fifty ended in another state."}, "notes": ["A learned potential took the relaxation's first steps, and DFT finished it. No distortion of lower symmetry was looked for, except any that an order of spins or orbitals brings, so the crystal may be unstable against one.", "The values with spin–orbit coupling rest on a further run, with no atom moved. All the others leave it out. In our tests on six compounds, our DFT code and VASP differed by 0.01 eV per atom on average in the coupling's effect on the formation energy.", "The hull is built from a list of measured and predicted phases of these elements, in the same method. Most of those were relaxed by a learned potential and then loosely by DFT, which in a few left the potential's cell as it was.", "In our tests the cohesive energies of 22 transition metals missed by 0.4 eV per atom on average, and a compound carries its elements' errors in proportion.", "The states at the Fermi level are averaged over about 0.1 eV.", "A label such as Mg1 counts that element's sites, in the structure's order.", "The formation energy is relative to hcp Sc (ferromagnetic in r²SCAN, unlike the real metal; the moments lower that metal by about 40 meV per Sc atom), hcp Mg and fcc Pt.", "Our list of phases has no other structure of this formula, so none was compared."], "values": {"formation_energy_eV_per_atom": -0.811, "energy_above_hull_meV_per_atom": 61, "cohesive_energy_eV_per_atom": 4.26, "band_gap_eV": 0.0, "states_at_fermi_level_per_eV_per_atom": 0.35, "unenhanced_sommerfeld_coefficient_mJ_per_K2_per_mol_of_atoms": 0.83, "density_g_per_cm3": 8.38, "volume_Å3_per_atom": 18.62, "magnetic_order": "none", "formation_energy_with_spin_orbit_eV_per_atom": -0.779, "band_gap_with_spin_orbit_eV": 0.0, "states_at_fermi_level_with_spin_orbit_per_eV_per_atom": 0.37, "dimensions_of_bonding": 3, "is_polar": false, "nearest_neighbours_Å": {"Mg–Pt": 2.68, "Sc–Pt": 2.7}, "neighbours": {"Sc": "6 Pt at 2.70 Å and 6 Mg at 3.22 Å", "Mg1": "6 Pt (3 at 2.69 and 3 at 2.71 Å) and 6 Mg (3 at 3.18 and 3 at 3.20 Å)", "Mg2": "5 Pt at 2.68 to 2.81 Å, 5 Mg at 3.02 to 3.20 Å and 1 Sc at 3.22 Å", "Pt": "7 Mg at 2.68 to 2.81 Å, 1 Sc at 2.70 Å and 3 Pt at 3.06 Å"}, "lowest_mixture_of_other_formulas": [{"formula": "Mg2Pt", "space_group": "I4/mcm", "share_of_atoms": 0.4, "formation_energy_eV_per_atom": -0.739, "structure_is_from": "the Materials Project"}, {"formula": "Mg3Pt2", "space_group": "C2/c", "share_of_atoms": 0.333, "formation_energy_eV_per_atom": -0.82, "structure_is_from": "our own calculations"}, {"formula": "ScMgPt2", "space_group": "P4/mmm", "share_of_atoms": 0.267, "formation_energy_eV_per_atom": -1.14, "structure_is_from": "OQMD"}], "energy_above_that_mixture_meV_per_atom": 61}, "structure": {"cell": {"a": 7.707, "c": 16.286}, "sites": [["Sc", "3a", 0, 0, 0], ["Mg", "6c", 0, 0, 0.3336], ["Mg", "18f", 0.0017, 0.3302, 0.216], ["Pt", "18f", 0.0004, 0.6677, 0.6155]], "relaxed_in": "r²SCAN", "before_relaxation": {"source": "a calculated one from the Alexandria database", "space_group": "R-3", "cell": {"a": 7.758, "c": 16.431}, "sites": [["Sc", "3a", 0, 0, 0], ["Mg", "6c", 0, 0, 0.3331], ["Mg", "18f", 0.001, 0.3308, 0.216], ["Pt", "18f", 0.0003, 0.6679, 0.6152]]}}, "notes_on_the_results": {"notes": ["No lower state came from starting with parallel spins."]}, "run_times": {"relaxation_and_ground_state": ["The learned potential PET-MAD, first guess at the structure, which DFT may not use (15 atoms): 13 s on 4 vCPUs (Intel Xeon).", "Our DFT code, r²SCAN single point, 2 runs (15 atoms): 15 s (5×5×5 k-mesh, light settings) and 16 s (50 k-points, spin-polarised) on 4 vCPUs (Intel Xeon).", "Our DFT code, r²SCAN single point, 3 runs (15 atoms): from 8 s (5×5×5 k-mesh, spin-polarised, light settings) to 15 s (324 k-points) on 16 vCPUs (Intel Xeon), summing to 31 s.", "Our DFT code, r²SCAN relaxation (15 atoms, 162 k-points, 5 steps): 16 s on 16 vCPUs (Intel Xeon).", "Our DFT code, r²SCAN single point with band energies (15 atoms, 162 k-points, bands at 134 k-points): 15 s on 16 vCPUs (Intel Xeon).", "Our DFT code, r²SCAN single point with density of states (15 atoms, 4×4×4 k-mesh, 8×8×8 k-mesh for the density of states): 13 s on 16 vCPUs (Intel Xeon).", "Our DFT code, r²SCAN+SOC single point with density of states (15 atoms, 4×4×4 k-mesh, 8×8×8 k-mesh for the density of states): 39 s on 16 vCPUs (Intel Xeon).", "Together these used 33 vCPU-minutes."]}}